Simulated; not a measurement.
{"fragment": "ZnCl2", "formula": "ZnCl2", "face": "Rh(111)", "about": "Part of a network of reactions for the thermal atomic layer deposition of Rh on itself. The slab was cut from the crystal at rev-vdW-DF2's lattice (a = 3.811 Å), and is 6.6 Å thick, with its lowest 50% of atoms held. In rev-vdW-DF2's tests of this slab with Cl, CO and an adatom, a finer k-mesh than the energies' moved an energy of adsorption by up to 0.01 eV (0.6%), a wider cell (where the site was the same) by 0.04 eV (2.1%), and more held layers by 0.06 eV (3.0%), where the percentages are of those energies' mean size. The clean slab has no moment in rev-vdW-DF2, but r²SCAN+rVV10 has a magnetic state that is 3 meV an atom lower, which isn't used.", "method": "Plane-wave PAW DFT. rev-vdW-DF2 made the structures and vibrations, from starts that learned potentials proposed, and r²SCAN+rVV10, optB88-vdW and RPBE are single points on those structures. optB88-vdW is close kin to rev-vdW-DF2, so their agreement shows little, and RPBE has no dispersion, so it binds large fragments too weakly. A star marks what is adsorbed. Each fragment is alone in its cell on a clean face, where a film that grows is crowded and rough. Energies are electronic, with no zero-point energy unless they say so. The slab is Rh64, with its lowest 32 atoms held, in a cell of 1.01 nm² by 22.5 Å, with a dipole correction. Its k-mesh is 2×2 shifted for structures and 3×3 shifted for energies, which are extrapolated from a Gaussian smearing of 0.2 eV. Each energy had a search for lower electronic states. rev-vdW-DF2's also tested for a magnet, and the other methods have spin only where it found one. Free molecules and solids were relaxed in rev-vdW-DF2 too, in cells and meshes of their own, and each method has one cutoff for them and the slab. Atoms count as bonded within 1.22 times the sum of their covalent radii plus 0.1 Å, and hollows of different stacking aren't told apart. Wavenumbers are with the slab held still, so by the reduced mass the stretch of a bond to one of its atoms is too low, by up to about half where that atom is much the lighter.", "search": "The learned potential PET-MAD relaxed 112 starts, which were made by docking it at random sites. It then tried 64 changes to the lowest. Another learned potential relaxed 144 more starts. DFT relaxed 5 of the proposed structures.", "known_errors": ["Against 9 binding energies of H, O and small molecules on Ru, Rh and Ir, derived from measurements, the mean absolute error was 0.33 eV (29% of the mean size) in rev-vdW-DF2, 0.49 (43%) in r²SCAN+rVV10, 0.33 (29%) in optB88-vdW and 0.29 (25%) in RPBE. In rev-vdW-DF2, all of them were too strong. RPBE's error is mostly that of NH₃ and two alkanes, which it binds too weakly or not at all. In rev-vdW-DF2, 7 differences between them of over 0.2 eV (0.61 on average) were 25% off, and 100% had the right sign. So rev-vdW-DF2 missed our pass mark (0.2 eV and 25%, with differences under 50% off and 85% right in sign). Trends between faces are barely tested. No measured case had a halogen, a precursor or a large ligand, or was on Mo or a compound.", "In all 26 whole reactions that were checked against tabulated enthalpies (of metal halides, carbonyls and RuO₄), all four methods put the way from the gaseous precursor to the film too far uphill, by a mean 1.6 to 1.9 eV a molecule (47% to 57% of the mean size). Their spread doesn't show this error, and how it's shared among the steps is unknown.", "A random 75 early fragments were searched again, about three times as hard and from another seed. In rev-vdW-DF2 that found a state over 0.1 eV lower (3% of a mean formation energy) in 6 of them, by at most 0.8 eV. The larger ones among them had had about 50 to 65 starts on PET-MAD, where later ones have 112."], "first_starts_that_became_something_else_on_PET-MAD": {"ZnCl* + Cl*": 29}, "adsorption_energy_eV": {"reaction": "ZnCl2(g) → ZnCl2*", "rev-vdW-DF2": -1.86, "r²SCAN+rVV10": -2.27, "optB88-vdW": -1.9, "RPBE": -0.72, "range": "1.55 eV, 92% of their mean size (0.41 eV without RPBE)", "signs": "agree"}, "formation_energy_eV": {"reaction": "Zn(solid) + 2 HCl(g) → ZnCl2* + H2(g)", "rev-vdW-DF2": -2.65, "r²SCAN+rVV10": -3.0, "optB88-vdW": -2.78, "RPBE": -1.78, "range": "1.22 eV, 48% of their mean size (0.35 eV without RPBE)", "signs": "agree"}, "desorption": {"about": "Whole, by detailed balance with an ideal gas, assuming that every collision sticks with no barrier, on 15 sites a nm². It may react sooner. The adsorbate's atoms vibrate harmonically on a rigid slab, with imaginary modes and those under 50 cm⁻¹ raised to that, which understates the entropy of what is loosely bound.", "°C": [200, 300, 400], "rev-vdW-DF2_zero_point_change_on_adsorbing_eV": 0.01, "free_energy_of_adsorption_at_10_Pa_eV": {"rev-vdW-DF2": [-0.71, -0.48, -0.25], "r²SCAN+rVV10": [-1.12, -0.89, -0.66], "optB88-vdW": [-0.75, -0.52, -0.29], "RPBE": [0.43, 0.66, 0.88]}, "log10_rate_constant_per_s": {"rev-vdW-DF2": [-3.7, -0.4, 1.9], "r²SCAN+rVV10": [-8.1, -4.0, -1.2], "optB88-vdW": [-4.2, -0.8, 1.6], "RPBE": [8.4, 9.6, 10.4], "range": [16.5, 13.6, 11.6], "range_without_RPBE": [4.4, 3.6, 3.1]}}, "in_rev-vdW-DF2": {"bonded": "Zn to 4 Rh; Cl to 1 Rh (×2)", "bonds_to_the_slab_Å": {"Zn1–Rh(s)": [2.53, 2.54, 3.03, 3.05], "Cl2–Rh(s)": [2.49], "Cl3–Rh(s)": [2.49]}, "own_bonds_Å": {"Zn1–Cl2": 2.28, "Zn1–Cl3": 2.28}, "bader_charge_e": -0.13, "bader_charges_e": {"Zn1": 0.81, "Cl2": -0.47, "Cl3": -0.47}, "work_function_eV": {"clean": 5.43, "with_it": 5.39}, "d_band_centre_of_the_bonded_atoms_when_clean_eV": -1.77, "largest_move_of_a_slab_atom_Å": 0.13, "wavenumbers_cm-1": "36 50 54 81 138 139 169 229 303", "poses_and_their_eV_above_it_on_the_structures_mesh": [["Zn to 4 Rh; Cl to 1 Rh (×2)", 0.0], ["Zn to 3 Rh; Cl to 1 Rh (×2)", 0.09]], "structure_Å": "Zn1 0.00 0.00 2.07; Cl2 1.90 1.15 2.61; Cl3 -1.94 -1.08 2.61; Rh(s) -2.04 -1.16 0.13; Rh(s) 0.69 -1.21 -0.04; Rh(s) -0.72 1.22 -0.04; Rh(s) 2.00 1.17 0.12"}, "doubts": ["Some of these results are doubtful; see the notes after them."], "notes_on_the_results": {"doubts": ["In DFT 2 of its 5 starts didn't stay whole, and the lowest of those became ZnCl* + Cl*, so this minimum may be a high and short-lived one, whose energy is no guide to how strongly the face binds it."]}, "run_times": ["a search for a fragment's poses with the learned potential PET-MAD (67 atoms): 259 s on 16 vCPUs (AMD EPYC).", "relaxations with a learned potential, and not DFT (67 atoms): 13 s on one shared H100.", "rev-vdW-DF2 relaxation of a slab, 6 runs (64 to 67 atoms): 27 to 123 s each on 16 vCPUs (AMD EPYC, Intel Xeon).", "rev-vdW-DF2 single point on a slab, with a search for lower electronic states, 4 runs (64 to 67 atoms): 21 to 755 s each on 16 vCPUs (AMD EPYC, Intel Xeon).", "r²SCAN+rVV10 single point on a slab, with a search for lower electronic states, 2 runs (64 to 67 atoms): 103 to 118 s each on 16 vCPUs (AMD EPYC).", "optB88-vdW single point on a slab, with a search for lower electronic states, 2 runs (64 to 67 atoms): 43 to 176 s each on 16 vCPUs (AMD EPYC, Intel Xeon).", "RPBE single point on a slab, with a search for lower electronic states, 2 runs (64 to 67 atoms): 26 to 93 s each on 16 vCPUs (AMD EPYC, Intel Xeon).", "rev-vdW-DF2 force constants of an adsorbate by finite differences in the DFT code (67 atoms): 269 s on 16 vCPUs (Intel Xeon)."]}